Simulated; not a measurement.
{"property": "formation energy and charge levels of a defect in a 2D semiconductor or insulator", "host": "monolayer WSSe (Janus 2H)", "formula": "WSSe", "defect": "S on a site of W", "symbol": "S_W", "series": ["Atoms on a site of W, in monolayer WSSe, with what is put in changing", "Monolayers with S on the site of a cation, with the host changing"], "method": "Plane-wave PAW DFT in our DFT code, on a free-standing monolayer that repeats only in its plane, with no symmetry and no vibrations. r²SCAN+rVV10 made 84 rough relaxations in a cell of 48 sites at one k-point, from different sites, remade bonds, random moves and net spins, and from the lowest neutral shapes among 120 relaxations in the learned potential PET-MAD and in another. r²SCAN+rVV10 relaxed the lowest few at each charge in the main cell of 108 sites at Γ, and HSE06, which has no dispersion here, relaxed the lowest few of those, and each charge's shape at the next. r²SCAN+rVV10 also tried HSE06's lowest. rev-vdW-DF2 relaxed only r²SCAN+rVV10's lowest, or failing that HSE06's. Each of these three functionals has its own lattice, which is held. Forces were brought under 0.025 eV/Å. The charges from −2 to +2 were tried. The screened hybrid is a single point on HSE06's structure. It is r²SCAN with a share of exact exchange that follows the sheet's calculated screening, from 7% at short range to 100% at long range. Spin–orbit coupling is only in the values that name it, which are single points with any moment along the normal. Each listed charge's lowest state in the main cell was tested by our DFT code's search for lower electronic states. A charged cell is corrected to a lone defect by our own form of the dielectric-slab correction (after Komsa and others, Phys. Rev. X 4, 031044), with r²SCAN+rVV10's static polarisabilities and the far atoms' potentials.", "lab_check_and_known_error": "This kind missed its lab check for levels, sites and ionisation energies, and passed it for the type of doping. The levels were measured by tunnelling in Mo and W dichalcogenides on substrates, while these sheets are free, and are themselves uncertain by 0.1 to 0.35 eV. With spin–orbit shifts added, HSE06's one-electron levels missed 21 measured depths by 0.30 eV on average (14% of the gap, against a mark of 10%), mostly by being shallower, and ordered 87% of clearly different pairs rightly. Its charge transition levels missed 12 by 0.29 eV (15%), the screened hybrid's by 0.27 (14%), and both ordered only 55% rightly. HSE06 had the measured type of doping in 24 of 26 cases, and the site, shape or spin in 10 of 14, some of them measured on thicker crystals, and two hosts' ionisation energies missed by 3% on average. Before doubtful measurements were set aside those were 25 of 29, 10 of 15 and, for three hosts, 6%. No formation energy was checked against a measurement. In r²SCAN+rVV10, and mostly in Mo and W dichalcogenides, a cell about twice as large moved formation energies and levels by 0.02 eV on average (under 1% of the mean energy or gap), though a shallow carrier's can move by 0.2. In that functional VASP repeated 49 formation energies to 0.02 eV on average (0.7% of their mean size), and 99 levels to under 0.01 eV (0.3% of the gap). In 59 cases from across this kind, a search with three times the starts found an HSE06 state that was over 0.1 eV lower (4% of a typical gap) at 10 of 195 charges, by up to 0.85 eV, though at none in a Mo or W dichalcogenide.", "definitions": "A defect counts as named while its guests stay near their sites and no other atom leaves its own by most of a bond. Other defects of the same atoms, such as swaps, weren't searched in full. Charge transition levels are thermodynamic, between the lowest shapes and spins found at each charge, and include the weakly screened energy of charging a sheet in vacuum. Of the band gaps, only the screened hybrid's and G₀W₀'s have that energy too, so a level just beyond another method's edge (a negative depth) can be inside a free sheet's gap. The screened hybrid's depths can be a few tenths of an eV too large, as its gap is mostly wider than G₀W₀'s and lacks spin–orbit coupling. A substrate or a dielectric would narrow the gap, and make donors and acceptors shallower. A carrier spreads over the cell if its mean weight on the outer half of the atoms is over 60% of that on all. A charge that is only such a carrier isn't counted, and a method that doesn't hold a charge has no value for its levels. A defect that is positive at mid-gap acts as a donor, and one that is negative as an acceptor, while a neutral one may still be a deep trap. There two charges are given where a level lies within 0.1 eV, and a neutral defect's spread carrier counts as given up. The screening length is 2π times the in-plane polarisability. One-electron levels are Kohn–Sham eigenvalues above that method's valence band, aligned by the far atoms with no charge correction. They're among the ten bands on either side of the last filled one, less those that spread over the cell. Without spin or spin–orbit coupling each holds two electrons. HSE06's solid reservoirs have r²SCAN+rVV10's cells, which are scaled to its own minimum unless they hold layers, chains or molecules. In a limit that is rich in one of the host's elements, the monolayer sets the other's, and no further compound is considered. A method in which the monolayer is unstable against its elements has no such limits. Heights count from the bent sheet, and nearest atoms are in Å from the defect's middle, with z along the normal. Moments are Hirshfeld's. A small v is a vacancy.", "notes": ["S_W(-2) fits the model of its charge poorly, so its correction is less sure.", "In HSE06 the level to the charge +2 lies well inside the valence band, and isn't listed."], "host_values": {"vacuum": "Energies count from the mean of the two faces' vacuum levels. In HSE06 that of the S face, at positive z, lies 0.74 eV above the Se face's.", "lattice_constants_Å": {"HSE06": [3.222], "r²SCAN+rVV10": [3.234], "rev-vdW-DF2": [3.238]}, "bonds_in_HSE06_Å": {"W–S": [2.41], "W–Se": [2.52]}, "band_gap_eV": {"HSE06": 2.24, "screened hybrid": 2.76, "r²SCAN+rVV10": 1.85, "rev-vdW-DF2": 1.74, "r²SCAN+rVV10 with spin–orbit coupling": 1.58, "G₀W₀ from r²SCAN, on HSE06's structure": 2.54}, "valence_band_from_the_vacuum_eV": {"HSE06": -5.82, "screened hybrid": -6.12, "r²SCAN+rVV10": -5.67, "rev-vdW-DF2": -5.64, "r²SCAN+rVV10 with spin–orbit coupling": -5.43}, "static_screening_length_in_r²SCAN+rVV10_Å": 41.2, "formation_energy_eV_per_formula_unit": {"HSE06": -2.31, "r²SCAN+rVV10": -2.05, "rev-vdW-DF2": -1.95}}, "formation_energy_when_neutral_eV": {"from α-S and bcc W": {"HSE06": 6.19, "r²SCAN+rVV10": 5.56, "rev-vdW-DF2": 5.16}}, "charge_with_the_Fermi_level_at_mid_gap": {"HSE06": "0", "screened hybrid": "0", "r²SCAN+rVV10": "0", "rev-vdW-DF2": "0"}, "charges_stable_within_the_gap": {"HSE06": [1, 0, -1], "screened hybrid": [1, 0, -1]}, "charge_transition_levels": [{"transition": "(+1/0)", "from_the_vacuum_eV": {"HSE06": -5.59, "screened hybrid": -5.62, "r²SCAN+rVV10": -5.63, "rev-vdW-DF2": -5.7, "r²SCAN+rVV10 with spin–orbit coupling": -5.58}, "above_the_valence_band_eV": {"HSE06": 0.22, "screened hybrid": 0.5, "r²SCAN+rVV10": 0.04, "rev-vdW-DF2": -0.06, "r²SCAN+rVV10 with spin–orbit coupling": -0.15}, "below_the_conduction_band_eV": {"HSE06": 2.02, "screened hybrid": 2.26, "r²SCAN+rVV10": 1.81, "rev-vdW-DF2": 1.81, "r²SCAN+rVV10 with spin–orbit coupling": 1.73}}, {"transition": "(0/-1)", "from_the_vacuum_eV": {"HSE06": -4.34, "screened hybrid": -4.36, "r²SCAN+rVV10": -4.33, "rev-vdW-DF2": -4.36, "r²SCAN+rVV10 with spin–orbit coupling": -4.31}, "above_the_valence_band_eV": {"HSE06": 1.48, "screened hybrid": 1.76, "r²SCAN+rVV10": 1.34, "rev-vdW-DF2": 1.28, "r²SCAN+rVV10 with spin–orbit coupling": 1.11}, "below_the_conduction_band_eV": {"HSE06": 0.76, "screened hybrid": 1.0, "r²SCAN+rVV10": 0.51, "rev-vdW-DF2": 0.47, "r²SCAN+rVV10 with spin–orbit coupling": 0.47}}, {"transition": "(-1/-2)", "from_the_vacuum_eV": {"HSE06": -3.22, "screened hybrid": -3.25, "r²SCAN+rVV10": -3.26, "rev-vdW-DF2": -3.38, "r²SCAN+rVV10 with spin–orbit coupling": -3.26}, "above_the_valence_band_eV": {"HSE06": 2.59, "screened hybrid": 2.87, "r²SCAN+rVV10": 2.41, "rev-vdW-DF2": 2.26, "r²SCAN+rVV10 with spin–orbit coupling": 2.17}, "below_the_conduction_band_eV": {"HSE06": -0.35, "screened hybrid": -0.1, "r²SCAN+rVV10": -0.56, "rev-vdW-DF2": -0.51, "r²SCAN+rVV10 with spin–orbit coupling": -0.59}}], "agreement_of_the_methods": "HSE06, r²SCAN+rVV10 and rev-vdW-DF2 agree on the sign of the formation energy from the elements, and span 1.03 eV, or 17% of the largest. HSE06, screened hybrid, r²SCAN+rVV10 and rev-vdW-DF2 agree on its charge at mid-gap. From the vacuum, the 4 functionals' (+1/0) levels span 0.11 eV, or 5% of HSE06's gap. From the vacuum, the 4 functionals' (0/-1) levels span 0.03 eV, or 1% of HSE06's gap. From the vacuum, the 4 functionals' (-1/-2) levels span 0.16 eV, or 7% of HSE06's gap.", "states": [{"charge": 1, "method": "HSE06", "net_spin_μB": 1, "structure": "One S lies 0.11 Å along the normal and 0.83 Å sideways from a site of W, with 2 S at 2.31 Å, 2 Se at 2.41 Å and 2 W at 2.62 Å. From it, that site's other neighbours are 1 S at 3.06 Å and 1 Se at 3.41 Å.", "largest_moments_μB": ["W 0.20", "W 0.20", "W 0.19", "W 0.19", "S -0.06"], "Bader_charges_e": ["S -0.06"], "one_electron_levels_in_the_gap_eV": {"HSE06": ["0.17: up, filled, 68% on W, 17% on S, 15% on Se", "1.05: up, empty, 46% on W, 32% on S, 22% on Se", "1.81: up, empty, 64% on W, 20% on S, 17% on Se", "2.17: up, empty, 58% on W, 22% on S, 20% on Se", "0.77: down, empty, 66% on W, 20% on S, 14% on Se", "1.39: down, empty, 53% on W, 25% on S, 22% on Se", "2.00: down, empty, 60% on W, 21% on S, 19% on Se", "2.18: down, empty, 60% on W, 21% on S, 19% on Se"], "r²SCAN+rVV10 with spin–orbit coupling": ["0.24: empty", "0.55: empty", "0.76: empty", "1.23: empty", "1.33: empty", "1.52 (×2): empty"]}, "charge_correction_eV": 0.75, "nearest_atoms": ["S 0.00 0.00 0.25", "S 1.77 -0.16 1.72", "S -1.78 -0.16 1.72", "Se 1.67 -0.09 -1.48", "Se -1.67 -0.09 -1.48", "S 0.00 2.78 1.54", "W 1.66 -2.03 0.17", "W -1.66 -2.03 0.17", "Se 0.00 2.84 -1.65", "S 0.00 -2.95 1.69", "W -1.58 3.72 0.10", "W 1.58 3.72 0.10", "W 3.32 0.79 0.16", "W -3.33 0.79 0.17", "Se 0.00 -2.89 -1.55"]}, {"charge": 0, "method": "HSE06", "net_spin_μB": 0, "structure": "One S lies 0.10 Å along the normal and 0.87 Å sideways from a site of W, with 2 S at 2.33 Å, 2 Se at 2.40 Å and 2 W at 2.60 Å. From it, that site's other neighbours are 1 S at 3.07 Å and 1 Se at 3.40 Å.", "Bader_charges_e": ["S -0.08"], "one_electron_levels_in_the_gap_eV": {"HSE06": ["0.13: filled, 62% on Se, 24% on S, 14% on W", "0.38: filled, 67% on W, 19% on S, 14% on Se", "1.33: empty, 50% on W, 28% on S, 22% on Se", "1.95: empty, 58% on W, 22% on S, 20% on Se"], "r²SCAN+rVV10 with spin–orbit coupling": ["0.15 (×2): filled", "0.78 (×2): empty", "1.32 (×2): empty"]}, "nearest_atoms": ["S 0.00 0.00 0.23", "S 1.79 -0.11 1.71", "S -1.79 -0.11 1.71", "S 0.00 2.79 1.52", "Se 1.68 -0.05 -1.48", "Se -1.68 -0.05 -1.48", "W 1.69 -1.97 0.16", "W -1.69 -1.97 0.16", "Se 0.00 2.84 -1.64", "S 0.00 -2.88 1.67", "W -1.59 3.73 0.09", "W 1.59 3.73 0.09", "W 3.31 0.86 0.16", "W -3.31 0.86 0.16", "Se 0.00 -2.83 -1.54"], "next_states_found": [{"higher_by_eV": {"HSE06": 0.26}, "net_spin_μB": 2, "structure": "One S lies 0.11 Å along the normal and 0.80 Å sideways from a site of W, with 2 S at 2.28 Å, 2 Se at 2.44 Å and 2 W at 2.63 Å. From it, that site's other neighbours are 1 S at 3.13 Å and 1 Se at 3.32 Å."}]}, {"charge": -1, "method": "HSE06", "net_spin_μB": 1, "structure": "One S lies 0.09 Å along the normal and 0.85 Å sideways from a site of W, with 2 S at 2.30 Å, 2 Se at 2.43 Å and 2 W at 2.60 Å. From it, that site's other neighbours are 1 S at 3.11 Å and 1 Se at 3.31 Å.", "largest_moments_μB": ["W 0.32", "W 0.32", "S 0.14", "Se 0.05"], "Bader_charges_e": ["S -0.04"], "one_electron_levels_in_the_gap_eV": {"HSE06": ["0.24: up, filled, 61% on Se, 24% on S, 15% on W", "0.36: up, filled, 67% on W, 18% on S, 15% on Se", "0.92: up, filled, 49% on W, 27% on S, 24% on Se", "2.11: up, empty, 59% on W, 21% on S, 20% on Se", "0.06: down, filled, 48% on W, 30% on S, 22% on Se", "0.41: down, filled, 60% on Se, 28% on S, 12% on W", "0.66: down, filled, 67% on W, 19% on S, 14% on Se", "1.71: down, empty, 50% on W, 28% on S, 22% on Se", "2.09: down, empty, 59% on W, 21% on S, 20% on Se"], "r²SCAN+rVV10 with spin–orbit coupling": ["0.10: filled", "0.21 (×2): filled", "0.39: filled", "0.73: filled", "1.13: empty", "1.44 (×2): empty"]}, "charge_correction_eV": 0.76, "nearest_atoms": ["S 0.00 0.00 0.21", "S -1.75 -0.13 1.69", "S 1.75 -0.13 1.69", "Se 1.67 -0.09 -1.55", "Se -1.67 -0.09 -1.55", "S 0.00 2.79 1.59", "Se 0.00 2.77 -1.61", "W 1.68 -1.98 0.13", "W -1.69 -1.98 0.13", "S 0.00 -2.90 1.65", "W -1.60 3.69 0.11", "W 1.60 3.69 0.11", "W 3.30 0.84 0.14", "W -3.31 0.84 0.13", "Se 0.00 -2.86 -1.56"], "next_states_found": [{"higher_by_eV": {"HSE06": 0.34}, "net_spin_μB": 1, "structure": "One S lies 0.28 Å along the normal and 0.91 Å sideways from a site of W, with 1 S at 2.05 Å, 2 W at 2.47 Å and 1 Se at 2.62 Å. From it, that site's other neighbours are 2 S at 2.90 Å and 2 Se at 3.13 Å."}]}, {"charge": -2, "method": "HSE06", "net_spin_μB": 0, "structure": "One S lies 0.29 Å along the normal and 0.92 Å sideways from a site of W, with 1 S at 2.05 Å, 2 W at 2.48 Å and 1 Se at 2.64 Å. From it, that site's other neighbours are 2 S at 2.86 Å and 2 Se at 3.11 Å.", "Bader_charges_e": ["S -0.14"], "one_electron_levels_in_the_gap_eV": {"HSE06": ["0.22: filled, 54% on Se, 27% on W, 18% on S", "0.28: filled, 52% on W, 32% on S, 16% on Se", "0.56: filled, 61% on Se, 26% on S, 12% on W", "0.94: filled, 64% on W, 19% on S, 17% on Se", "2.11: empty, 46% on W, 28% on Se, 26% on S"], "r²SCAN+rVV10 with spin–orbit coupling": ["0.05 (×2): filled", "0.09 (×2): filled", "0.37 (×2): filled", "0.70 (×2): filled", "1.46 (×2): empty"]}, "charge_correction_eV": 3.09, "nearest_atoms": ["S 0.00 0.00 0.41", "S 1.16 -0.67 1.96", "Se -0.79 2.32 -1.50", "Se -2.41 -0.48 -1.50", "W 2.44 0.32 0.13", "W 0.94 -2.28 0.13", "S -2.52 -0.54 1.66", "S -0.80 2.45 1.66", "Se 1.12 -0.65 -1.89", "W -2.43 3.27 0.15", "W -4.05 0.47 0.15", "W 0.74 3.36 0.14", "W -2.54 -2.33 0.14", "S 2.35 2.28 1.60", "S -0.80 -3.18 1.60", "Se 2.33 2.28 -1.51", "Se -0.81 -3.16 -1.52"], "next_states_found": [{"higher_by_eV": {"HSE06": 0.01}, "net_spin_μB": 0, "structure": "One S lies 0.15 Å along the normal and 0.80 Å sideways from a site of W, with 2 S at 2.24 Å, 2 Se at 2.49 Å and 2 W at 2.62 Å. From it, that site's other neighbours are 1 S at 3.08 Å and 1 Se at 3.29 Å."}, {"higher_by_eV": {"HSE06": 0.37}, "net_spin_μB": 2, "structure": "One S lies 0.08 Å along the normal and 1.02 Å sideways from a site of W, with 2 S at 2.38 Å, 2 Se at 2.46 Å and 2 W at 2.50 Å. From it, that site's other neighbours are 1 S at 3.25 Å and 1 Se at 3.44 Å."}]}], "lowest_neutral_shapes_of_the_search": [{"method": "r²SCAN+rVV10, roughly, in the small cell", "above_the_lowest_eV": 0.0, "net_spin_μB": 0, "structure": "One S lies 0.06 Å along the normal and 0.85 Å sideways from a site of W, with 2 S at 2.33 Å, 2 Se at 2.42 Å and 2 W at 2.62 Å. From it, that site's other neighbours are 1 S at 3.12 Å and 1 Se at 3.31 Å."}, {"method": "r²SCAN+rVV10, roughly, in the small cell", "above_the_lowest_eV": 0.73, "net_spin_μB": 0, "structure": "One S lies 0.20 Å along the normal and 0.88 Å sideways from a site of W, with 1 S at 2.09 Å, 2 W at 2.47 and 2.49 Å and 1 Se at 2.56 Å. From it, that site's other neighbours are 2 S at 2.91 Å and 2 Se at 3.08 and 3.11 Å."}, {"method": "r²SCAN+rVV10, roughly, in the small cell", "above_the_lowest_eV": 0.89, "net_spin_μB": 0, "structure": "One S lies 0.91 Å along the normal and 0.12 Å sideways from a site of W, with 3 S at 2.08, 2.13 and 2.24 Å. From it, that site's other neighbours are 3 Se at 3.07, 3.13 and 3.32 Å."}], "run_times": ["r²SCAN+rVV10 single point in our DFT code (48 atoms): 16 s on 4 vCPUs (AMD EPYC).", "r²SCAN+rVV10 rough relaxations of the search, up to eight in turn, in our DFT code, 16 runs (48 atoms): 80 to 1,330 s each on 4 vCPUs (AMD EPYC, Intel Xeon).", "relaxations with a learned potential, and not DFT (48 atoms): 7 s on one shared H100.", "relaxations with the learned potential PET-MAD, and not DFT (48 atoms): 129 s on 16 vCPUs (AMD EPYC).", "r²SCAN+rVV10 single point in our DFT code, 7 runs (108 atoms): 33 to 99 s each on 16 vCPUs (AMD EPYC, Intel Xeon).", "r²SCAN+rVV10 relaxation in our DFT code, 11 runs (108 atoms): 45 to 160 s each on 16 vCPUs (AMD EPYC, Intel Xeon).", "HSE06 single point in our DFT code (108 atoms): 14 s on one H200.", "HSE06 relaxation in our DFT code, 10 runs (108 atoms): 12 to 23 s each on one H200.", "HSE06 search for a lower electronic state in our DFT code, 5 runs (108 atoms): 33 to 51 s each on one H200.", "r²SCAN+rVV10 search for a lower electronic state in our DFT code, 6 runs (108 atoms): 192 to 1,098 s each on 16 vCPUs (AMD EPYC, Intel Xeon).", "screened hybrid single point in our DFT code (108 atoms): 34 s on one H200.", "screened hybrid single point with a search for a lower electronic state in our DFT code, 5 runs (108 atoms): 35 to 81 s each on one H200.", "rev-vdW-DF2 single point in our DFT code (108 atoms): 26 s on 16 vCPUs (AMD EPYC).", "rev-vdW-DF2 relaxation with a search for a lower electronic state in our DFT code, 5 runs (108 atoms): 76 to 252 s each on 16 vCPUs (AMD EPYC, Intel Xeon).", "r²SCAN+rVV10 spin–orbit single point in our DFT code (108 atoms): 15 s on one H200.", "r²SCAN+rVV10 spin–orbit single point with a search for a lower electronic state in our DFT code, 5 runs (108 atoms): 16 to 33 s each on one H200.", "HSE06 search for a lower electronic state in our DFT code (108 atoms): 3,604 s on 16 vCPUs (AMD EPYC 9755)."]}